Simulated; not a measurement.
{"series": "Core levels after adsorption of ZnCl2 on hydroxylated crystalline oxides", "what_changes": "the oxide", "about": "These values are gathered from the members' own records, and the series may have further members that aren't given here. A pair of members is compared in the methods that have both. The methods disagree on it if two put it in opposite orders, each by more than any stated margin, and it's otherwise too close to tell if one is within that margin. Signs are counted likewise. A percentage is null where the mean size is within the margin. Agreement between methods doesn't show that they're right.", "quantities": [{"quantity": "Zn 2p3/2 binding energy from the clean face's vacuum level, in eV", "methods_and_checks": ["Plane-wave PAW DFT in VASP 6.6.1, as the difference of total energies with and without a core hole, corrected on a surface for the hole's periodic images. Each functional takes the same structure, which r²SCAN+rVV10 in our DFT code relaxed, mostly from a learned potential's proposal. Each element's binding energies are tied to one measured line, so the functionals' agreement on their size shows little, and it's their changes between members that test them. The runs have a frozen core, and on our test molecules r²SCAN's 2p shifts of Al, Si, P and S were on average 6 to 7% larger than all-electron PySCF's, by up to 0.6 eV, and some metals' were off by as large a share or more. A small shift whose initial- and final-state parts nearly cancel can be off by a larger one. A member with unlike atoms of an element gives the sort that its note names. Unless the quantity names an element, that atom can be of another element from one member to the next, as the one that binds comes first. Outside metals each face has its own zero, its vacuum level, so a change of binding energy between faces includes that of their potentials, and spectra wouldn't show it as it stands. Members can differ in their site and coverage, and their own records have the known errors."], "members": [{"member": "hydroxylated α-Al₂O₃(0001), with 15.3 bridging OH per nm²", "note": "2p3/2 of Zn in ZnCl2, bonded to 2 Cl, and to 2 O of the surface; its sort is unchecked against measurements", "r²SCAN": 1026.22, "HSE06": 1026.29, "PBEsol": 1026.11}, {"member": "α-cristobalite SiO₂(101) with 4.9 single silanols per nm²", "note": "2p3/2 of Zn in ZnCl2, bonded to 2 Cl, and to 2 O of the surface; its sort is unchecked against measurements", "r²SCAN": 1028.31, "HSE06": 1028.41, "PBEsol": 1028.19}], "agreement": {"margin": 0.1, "all methods": {"on_each_member's_sign": {"agree": 2, "disagree": 0}, "on_each_pair's_order": {"agree": 1, "disagree": 0}}, "HSE06 against r²SCAN": {"on_each_member's_sign": {"agree": 2, "disagree": 0}, "on_each_pair's_order": {"agree": 1, "disagree": 0}, "mean_difference": 0.085, "mean_absolute_difference_as_percent_of_the_mean_size": 0.0, "mean_absolute_difference_in_changes_between_members_as_percent_of_their_mean_size": 1.4}, "PBEsol against r²SCAN": {"on_each_member's_sign": {"agree": 2, "disagree": 0}, "on_each_pair's_order": {"agree": 1, "disagree": 0}, "mean_difference": -0.115, "mean_absolute_difference_as_percent_of_the_mean_size": 0.0, "mean_absolute_difference_in_changes_between_members_as_percent_of_their_mean_size": 0.5}}}, {"quantity": "shift from free ZnCl2's Zn bonded to 2 Cl, in eV", "methods_and_checks": ["Plane-wave PAW DFT in VASP 6.6.1, as the difference of total energies with and without a core hole, corrected on a surface for the hole's periodic images. Each functional takes the same structure, which r²SCAN+rVV10 in our DFT code relaxed, mostly from a learned potential's proposal. Each element's binding energies are tied to one measured line, so the functionals' agreement on their size shows little, and it's their changes between members that test them. The runs have a frozen core, and on our test molecules r²SCAN's 2p shifts of Al, Si, P and S were on average 6 to 7% larger than all-electron PySCF's, by up to 0.6 eV, and some metals' were off by as large a share or more. A small shift whose initial- and final-state parts nearly cancel can be off by a larger one. A member with unlike atoms of an element gives the sort that its note names. Unless the quantity names an element, that atom can be of another element from one member to the next, as the one that binds comes first. Outside metals each face has its own zero, its vacuum level, so a change of binding energy between faces includes that of their potentials, and spectra wouldn't show it as it stands. Members can differ in their site and coverage, and their own records have the known errors."], "members": [{"member": "hydroxylated α-Al₂O₃(0001), with 15.3 bridging OH per nm²", "note": "2p3/2 of Zn in ZnCl2, bonded to 2 Cl, and to 2 O of the surface; counted from free ZnCl2's Zn bonded to 2 Cl; its sort is unchecked against measurements", "r²SCAN": -4.52, "HSE06": -4.53, "PBEsol": -4.53}, {"member": "α-cristobalite SiO₂(101) with 4.9 single silanols per nm²", "note": "2p3/2 of Zn in ZnCl2, bonded to 2 Cl, and to 2 O of the surface; counted from free ZnCl2's Zn bonded to 2 Cl; its sort is unchecked against measurements", "r²SCAN": -2.43, "HSE06": -2.41, "PBEsol": -2.45}], "agreement": {"margin": 0.1, "all methods": {"on_each_member's_sign": {"agree": 2, "disagree": 0}, "on_each_pair's_order": {"agree": 1, "disagree": 0}}, "HSE06 against r²SCAN": {"on_each_member's_sign": {"agree": 2, "disagree": 0}, "on_each_pair's_order": {"agree": 1, "disagree": 0}, "mean_difference": 0.005, "mean_absolute_difference_as_percent_of_the_mean_size": 0.4, "mean_absolute_difference_in_changes_between_members_as_percent_of_their_mean_size": 1.4}, "PBEsol against r²SCAN": {"on_each_member's_sign": {"agree": 2, "disagree": 0}, "on_each_pair's_order": {"agree": 1, "disagree": 0}, "mean_difference": -0.015, "mean_absolute_difference_as_percent_of_the_mean_size": 0.4, "mean_absolute_difference_in_changes_between_members_as_percent_of_their_mean_size": 0.5}}}, {"quantity": "Cl 2p3/2 binding energy from the clean face's vacuum level, in eV", "methods_and_checks": ["Plane-wave PAW DFT in VASP 6.6.1, as the difference of total energies with and without a core hole, corrected on a surface for the hole's periodic images. Each functional takes the same structure, which r²SCAN+rVV10 in our DFT code relaxed, mostly from a learned potential's proposal. Each element's binding energies are tied to one measured line, so the functionals' agreement on their size shows little, and it's their changes between members that test them. The runs have a frozen core, and on our test molecules r²SCAN's 2p shifts of Al, Si, P and S were on average 6 to 7% larger than all-electron PySCF's, by up to 0.6 eV, and some metals' were off by as large a share or more. A small shift whose initial- and final-state parts nearly cancel can be off by a larger one. A member with unlike atoms of an element gives the sort that its note names. Unless the quantity names an element, that atom can be of another element from one member to the next, as the one that binds comes first. Outside metals each face has its own zero, its vacuum level, so a change of binding energy between faces includes that of their potentials, and spectra wouldn't show it as it stands. Members can differ in their site and coverage, and their own records have the known errors."], "members": [{"member": "hydroxylated α-Al₂O₃(0001), with 15.3 bridging OH per nm²", "note": "2p3/2 of Cl in ZnCl2, bonded to Zn; its sort is unchecked against measurements", "r²SCAN": 202.47, "HSE06": 202.42, "PBEsol": 202.55}, {"member": "α-cristobalite SiO₂(101) with 4.9 single silanols per nm²", "note": "2p3/2 of Cl in ZnCl2, bonded to Zn; its sort is unchecked against measurements", "r²SCAN": 204.33, "HSE06": 204.3, "PBEsol": 204.4}], "agreement": {"margin": 0.1, "all methods": {"on_each_member's_sign": {"agree": 2, "disagree": 0}, "on_each_pair's_order": {"agree": 1, "disagree": 0}}, "HSE06 against r²SCAN": {"on_each_member's_sign": {"agree": 2, "disagree": 0}, "on_each_pair's_order": {"agree": 1, "disagree": 0}, "mean_difference": -0.04, "mean_absolute_difference_as_percent_of_the_mean_size": 0.0, "mean_absolute_difference_in_changes_between_members_as_percent_of_their_mean_size": 1.1}, "PBEsol against r²SCAN": {"on_each_member's_sign": {"agree": 2, "disagree": 0}, "on_each_pair's_order": {"agree": 1, "disagree": 0}, "mean_difference": 0.075, "mean_absolute_difference_as_percent_of_the_mean_size": 0.0, "mean_absolute_difference_in_changes_between_members_as_percent_of_their_mean_size": 0.5}}}, {"quantity": "shift from free ZnCl2's Cl bonded to Zn, in eV", "methods_and_checks": ["Plane-wave PAW DFT in VASP 6.6.1, as the difference of total energies with and without a core hole, corrected on a surface for the hole's periodic images. Each functional takes the same structure, which r²SCAN+rVV10 in our DFT code relaxed, mostly from a learned potential's proposal. Each element's binding energies are tied to one measured line, so the functionals' agreement on their size shows little, and it's their changes between members that test them. The runs have a frozen core, and on our test molecules r²SCAN's 2p shifts of Al, Si, P and S were on average 6 to 7% larger than all-electron PySCF's, by up to 0.6 eV, and some metals' were off by as large a share or more. A small shift whose initial- and final-state parts nearly cancel can be off by a larger one. A member with unlike atoms of an element gives the sort that its note names. Unless the quantity names an element, that atom can be of another element from one member to the next, as the one that binds comes first. Outside metals each face has its own zero, its vacuum level, so a change of binding energy between faces includes that of their potentials, and spectra wouldn't show it as it stands. Members can differ in their site and coverage, and their own records have the known errors."], "members": [{"member": "hydroxylated α-Al₂O₃(0001), with 15.3 bridging OH per nm²", "note": "2p3/2 of Cl in ZnCl2, bonded to Zn; counted from free ZnCl2's Cl bonded to Zn; its sort is unchecked against measurements", "r²SCAN": -3.6, "HSE06": -3.61, "PBEsol": -3.61}, {"member": "α-cristobalite SiO₂(101) with 4.9 single silanols per nm²", "note": "2p3/2 of Cl in ZnCl2, bonded to Zn; counted from free ZnCl2's Cl bonded to Zn; its sort is unchecked against measurements", "r²SCAN": -1.74, "HSE06": -1.74, "PBEsol": -1.75}], "agreement": {"margin": 0.1, "all methods": {"on_each_member's_sign": {"agree": 2, "disagree": 0}, "on_each_pair's_order": {"agree": 1, "disagree": 0}}, "HSE06 against r²SCAN": {"on_each_member's_sign": {"agree": 2, "disagree": 0}, "on_each_pair's_order": {"agree": 1, "disagree": 0}, "mean_difference": -0.005, "mean_absolute_difference_as_percent_of_the_mean_size": 0.2, "mean_absolute_difference_in_changes_between_members_as_percent_of_their_mean_size": 0.5}, "PBEsol against r²SCAN": {"on_each_member's_sign": {"agree": 2, "disagree": 0}, "on_each_pair's_order": {"agree": 1, "disagree": 0}, "mean_difference": -0.01, "mean_absolute_difference_as_percent_of_the_mean_size": 0.4, "mean_absolute_difference_in_changes_between_members_as_percent_of_their_mean_size": 0.0}}}, {"quantity": "shift from the substrate's own line, of a surface atom that the species has changed, in eV", "methods_and_checks": ["Plane-wave PAW DFT in VASP 6.6.1, as the difference of total energies with and without a core hole, corrected on a surface for the hole's periodic images. Each functional takes the same structure, which r²SCAN+rVV10 in our DFT code relaxed, mostly from a learned potential's proposal. Each element's binding energies are tied to one measured line, so the functionals' agreement on their size shows little, and it's their changes between members that test them. The runs have a frozen core, and on our test molecules r²SCAN's 2p shifts of Al, Si, P and S were on average 6 to 7% larger than all-electron PySCF's, by up to 0.6 eV, and some metals' were off by as large a share or more. A small shift whose initial- and final-state parts nearly cancel can be off by a larger one. A member with unlike atoms of an element gives the sort that its note names. Unless the quantity names an element, that atom can be of another element from one member to the next, as the one that binds comes first. Outside metals each face has its own zero, its vacuum level, so a change of binding energy between faces includes that of their potentials, and spectra wouldn't show it as it stands. Members can differ in their site and coverage, and their own records have the known errors."], "members": [{"member": "hydroxylated α-Al₂O₃(0001), with 15.3 bridging OH per nm²", "note": "1s of surface O bonded to H and 2 Al, and to Zn of the species; its sort is unchecked against measurements", "r²SCAN": 1.76, "HSE06": 1.78, "PBEsol": 1.64}, {"member": "α-cristobalite SiO₂(101) with 4.9 single silanols per nm²", "note": "1s of surface O bonded to H and Si, and to Zn of the species; its sort is unchecked against measurements", "r²SCAN": 1.25, "HSE06": 1.27, "PBEsol": 1.18}], "agreement": {"margin": 0.1, "all methods": {"on_each_member's_sign": {"agree": 2, "disagree": 0}, "on_each_pair's_order": {"agree": 1, "disagree": 0}}, "HSE06 against r²SCAN": {"on_each_member's_sign": {"agree": 2, "disagree": 0}, "on_each_pair's_order": {"agree": 1, "disagree": 0}, "mean_difference": 0.02, "mean_absolute_difference_as_percent_of_the_mean_size": 1.3, "mean_absolute_difference_in_changes_between_members_as_percent_of_their_mean_size": 0.0}, "PBEsol against r²SCAN": {"on_each_member's_sign": {"agree": 2, "disagree": 0}, "on_each_pair's_order": {"agree": 1, "disagree": 0}, "mean_difference": -0.095, "mean_absolute_difference_as_percent_of_the_mean_size": 6.3, "mean_absolute_difference_in_changes_between_members_as_percent_of_their_mean_size": 9.8}}}]}